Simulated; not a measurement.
{"formula": "Zr3Rh4Sn", "space_group": "Pm", "property": "plasma frequency and Fermi velocity", "method": {"name": "r²SCAN", "program": "The DFT code and BoltzTraP2 26.3.1", "known_error": "In our tests on 28 metals, its plasma frequencies missed the measured ones by 13% in the median and were mostly too high, most of all in the magnets Fe and FeSn, at 1.7 and 2.6 times the measured."}, "notes": ["BoltzTraP2 interpolated the bands from 1064 irreducible k-points. The sums over the Fermi surface are at 300 K, without spin–orbit coupling. The plasma frequency is Drude's, unscreened. All electrons are taken to have one mean free path λ, which isn't calculated. Correlations that make electrons heavier are left out."], "structure": {"cell": {"a": 5.351, "b": 4.447, "c": 5.995, "beta": 90.05}, "sites": [["Zr", "1a", 0, 0, 0], ["Zr", "1a", 0.2436, 0, 0.5018], ["Zr", "1b", 0.5137, 0.5, 0.8484], ["Rh", "1a", 0.5238, 0, 0.1173], ["Rh", "1a", 0.7128, 0, 0.6231], ["Rh", "1b", 0.044, 0.5, 0.7167], ["Rh", "1b", 0.1952, 0.5, 0.2148], ["Sn", "1b", 0.7146, 0.5, 0.3467]], "relaxed_in": "r²SCAN", "starting_structure": "a calculated one from the Open Quantum Materials Database"}, "values": {"plasma_frequency_eV": 2.6, "rms_fermi_velocity_1e5_m_per_s": 3.05, "resistivity_times_mean_free_path_1e-16_ohm_m2": 23.5, "lowest_plasma_frequency_eV": 2.37, "highest_plasma_frequency_eV": 2.74, "resistivity_times_mean_free_path_along_best_axis_1e-16_ohm_m2": 21.1, "resistivity_times_mean_free_path_along_worst_axis_1e-16_ohm_m2": 29.5}, "ground_state": {"method": "r²SCAN", "program": "dft", "energy_above_hull_meV_per_atom": 85, "magnetic_order": "none"}, "notes_on_the_results": {"notes": ["The plasma frequency is 2.74 eV along b, 2.67 at 7° from a and 2.37 at 7° from the normal to the ab plane, with a root mean square of 2.60. On their own k-mesh, these sums have 0.49 states per eV and atom at the Fermi level.", "The resistivity times λ is 21.1 × 10⁻¹⁶ Ω m² at 3° from a, 21.6 along b and 29.5 at 3° from the normal to the ab plane, with a harmonic mean of 23.5."]}, "run_times": {"this_property": ["r²SCAN single point with band energies, 5 runs (8 atoms, 320 k-points): from 11 s (bands at 154 k-points) to 28 s (bands at 1,064 k-points) on 16 vCPUs (AMD EPYC), summing to 89 s.", "BoltzTraP2, band interpolation and Boltzmann transport, 3 runs (8 atoms, 5 bands): from 3 s (154 irreducible k-points) to 6 s (1,064 irreducible k-points) on 4 vCPUs (Intel Xeon), summing to 12 s.", "Together these used 25 vCPU-minutes."]}}